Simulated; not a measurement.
{"formula": "CsRb3H4", "space_group": "I4/mmm", "property": "band gap", "method": {"name": "HSE06, without phonons or spin–orbit coupling, but for the values that name the coupling", "program": "dft", "known_error": "In our tests on 150 semiconductors to which it gave 1 to 4 eV, HSE06 missed the measured gap by 0.3 eV on average, and was up to about 1 eV too narrow in ionic ones."}, "notes": ["Coordinates of k are in the reciprocal axes of the conventional cell."], "values": {"band_gap_eV": 3.41, "gap_type": "direct", "valence_top_at": "zone-boundary point k = (0.5, 0.5, 0)", "conduction_bottom_at": "zone-boundary point k = (0.5, 0.5, 0)", "least_direct_gap_eV": 3.41, "band_gap_with_spin_orbit_eV": 3.41}, "structure": {"cell": {"a": 6.053, "c": 12.063}, "sites": [["Cs", "2a", 0, 0, 0], ["Rb", "2b", 0, 0, 0.5], ["Rb", "4d", 0, 0.5, 0.25], ["H", "4c", 0, 0.5, 0], ["H", "4e", 0, 0, 0.2601]], "relaxed_in": "r²SCAN+rVV10", "starting_structure": "a calculated one from the Alexandria database"}, "ground_state": {"method": "r²SCAN+rVV10", "program": "dft", "energy_above_hull_meV_per_atom": 10, "band_gap_eV": 2.74, "magnetic_order": "none"}, "notes_on_the_results": {"notes": ["Spin–orbit coupling doesn't change the gap in r²SCAN on this structure, and so is taken not to change HSE06's."]}, "run_times": {"this_property": ["HSE06 single point with band energies (8 atoms, 75 k-points, bands at 3 k-points): 11 s on 16 vCPUs (Intel Xeon).", "r²SCAN single point, 2 runs (8 atoms): 7 s (75 k-points) and 15 s (200 k-points) on 4 vCPUs (Intel Xeon).", "r²SCAN single point with band energies, 3 runs (8 atoms, 75 k-points): from 9 s (bands at 19 k-points) to 16 s (bands at 51 k-points) on 4 vCPUs (Intel Xeon), summing to 37 s.", "r²SCAN+SOC single point with band energies (8 atoms, 75 k-points, with a search for the band edges over many further k-points): 9 s on 16 vCPUs (AMD EPYC).", "Together these used 9.3 vCPU-minutes.", "Of these, the runs added for a study of the band edges with spin–orbit coupling (methods run: r²SCAN, r²SCAN+SOC) used 6.3 vCPU-minutes.", "A calculation may also rest on runs that weren't added for it."]}}